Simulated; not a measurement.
{"formula": "BaSrZn", "space_group": "I4mm", "property": "surface energy and work function", "of": {"face": "(1 0 3)", "terminations": ["Sr, with Zn at 0.44 Å beneath it as cut", "Ba, with Zn at 0.30 Å beneath it as cut"]}, "method": {"name": "r²SCAN on a slab", "program": "dft", "known_error": "In our r²SCAN tests on four faces of Fe and Ni, work functions were 0.25 to 1.0 eV too low, and Fe's mean surface energy matched measurement; other magnets' are untested."}, "notes": ["The slab was started in the crystal's magnetic order, and no other was tried at the face.", "The surface stress is rough: in our test on one face of a metal, it went from 0.8 to 1.9 N/m with the mesh and the thickness.", "Layers, chains or molecules can stay where the learned potential left them, with forces under the limit, so the outer atoms' moves are unsure.", "The slab's two sides differ, so its energy and stress are their means, and any pair of numbers is in the order of the terminations.", "The slab is bare and stoichiometric. A learned potential (PET-OMat) chose its cut and starting positions, from which r²SCAN relaxed it, with its middle held. A reconstruction may have been missed, and no other thickness was tried."], "caution": "The crystal's structure or ground state is in some doubt; see the notes after the results.", "values": {"mean_surface_energy_J_per_m2": 0.47, "work_function_eV": [2.63, 2.61], "mean_tensile_surface_stress_averaged_over_directions_N_per_m": 0.1, "outer_atoms_move_out_from_slab_middle_A": [{"Sr": -0.01}, {"Ba": 0.01}]}, "structure": {"cell": {"a": 4.053, "c": 14.875}, "sites": [["Ba", "2a", 0, 0, 0], ["Sr", "2a", 0, 0, 0.2548], ["Zn", "2a", 0, 0, 0.6352]], "relaxed_in": "r²SCAN", "starting_structure": "a calculated one from the Open Quantum Materials Database", "slab": {"atoms": 12, "thickness_A": 12.6, "surface_cell": {"a": 4.05, "b": 9.82, "gamma": 101.9}}}, "ground_state": {"method": "r²SCAN", "program": "dft", "energy_above_hull_meV_per_atom": 4, "magnetic_order": "ferromagnetic", "kind_of_order_is_decided_in_this_method": false}, "notes_on_the_results": {"notes": ["The cut breaks 5.1 Ba–Zn (3.50 Å), 5.1 Sr–Zn (3.37 Å), 2.6 Ba–Ba (4.05 Å), 2.6 Ba–Sr (3.79 Å) and 2.6 Sr–Sr (4.05 Å) bonds per nm², for the two new faces together.", "Another cut of this face gives 0.52 J/m², as the mean of its two sides.", "The remaining notes are on the crystal's structure and ground state.", "The magnetic order is undecided, since no order with opposed spins was tried. DFT often gives a metal weak moments that the real one lacks, so this one's may not be real."]}, "run_times": {"this_property": ["The learned potential PET-OMat, first guess at the structure, which DFT may not use (3 atoms): 10 s on 4 vCPUs (AMD EPYC).", "The learned potential PET-OMat, screening and relaxations of candidate slabs, 3 runs (at most 96 atoms): from 26 s (1 face) to 74 s (12 faces) on 16 vCPUs, summing to 2.2 min.", "r²SCAN relaxation in a fixed cell, 5 runs (spin-polarised, cell with vacuum): from 14 s (6 atoms, 81 k-points, 3 steps) to 20 min (24 atoms, 18 k-points, 5 steps) on 16 vCPUs, summing to 29 min.", "r²SCAN single point, 4 runs (spin-polarised): from 4.1 min (6 atoms, 196 k-points, cell with vacuum) to 18 min (3 atoms, 1,666 k-points) on 4 vCPUs (Intel Xeon), summing to 48 min.", "r²SCAN single point, 6 runs (spin-polarised): from 57 s (6 atoms, 882 k-points) to 19 min (24 atoms, 42 k-points, cell with vacuum) on 16 vCPUs, summing to 42 min.", "Together these used 23 vCPU-hours.", "These runs were for 5 cuts of its faces together."]}}